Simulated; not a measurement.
{"formula": "BaFePuO6", "space_group": "P-31c", "property": "orbital make-up of the electronic states", "method": {"name": "r²SCAN+U (U = 2.5 eV on Fe and 1 eV on Pu), with Löwdin's projections of the states", "program": "dft", "known_error": "We haven't tested it with a U on an f shell, and without a U another choice of orbitals often changes a share by 10 to 60% of itself, and typically moves a centre by 0.1 eV, or by 0.3 for an early metal's d and 0.7 for a metal's p."}, "notes": ["The DFT code projects the states on free atoms' orbitals, made orthogonal by Löwdin's method, and our own script averages over energy, so counts and shares are approximate.", "A shell's centre is the mean energy of the middle 80% of its filled states, over all its element's atoms, and its marks are the means around their 10% and 90% points. Its count includes its share of the bonds, so a formally empty shell has one too.", "What a shell has below the lowest energy that is counted, as in the 2s bands of N, O and F, is left out, so its count can be short.", "Energies are from the valence-band top, and states are counted down to −12 eV, or −17 for Ba 5p. A shell may have gaps between its marks, so its centre is a mean and needn't be a level. Weight in a distant band can pull a mark far out, and the centre too.", "The U lowers the filled states of the shell that it acts on and raises the empty ones, so these figures depend on its size.", "In reality the 5f states of Pu are much changed by spin–orbit coupling and by correlation, which are left out, so their figures are only a rough guide.", "The shares of the highest filled and the lowest empty state are means over any states that are degenerate with them. Those within 0.3 eV can differ, since a flatter band nearby can outweigh that state.", "The rest of the states lies in shells that aren't named, such as most elements' outer s, or in no orbital, as between the atoms. Most metals' empty p shells aren't projected on, so their neighbours' counts and shares take in part of that weight.", "The empty d shell of Ba is projected on for the shares, and not for the counts.", "The d shells of Ba and Pu are wide enough to take in part of the neighbours' states, so their weight in the filled states can be too high.", "These states are calculated without spin–orbit coupling, which would split Ba 5p.", "The remaining notes are on the crystal's structure and ground state.", "In our tests on oxides, the gap in r²SCAN with a U missed measured ones by 0.5 eV on average, and was about as often too wide as too narrow.", "With spin–orbit coupling a gap in r²SCAN+U is usually too narrow, so it needn't be nearer the real one than the gap without.", "r²SCAN+U can choose the wrong magnetic order, or give one to a crystal that really has none."], "caution": "The crystal's structure or ground state is in some doubt; see the notes after the results.", "values": {"filled_shells": {"Ba 5p": {"electrons_per_atom": 5.9, "centre_eV": -10.5, "lower_mark_eV": -10.6, "upper_mark_eV": -9.5}, "Fe 3d": {"electrons_per_atom": 5.6, "centre_eV": -5.61, "lower_mark_eV": -6.5, "upper_mark_eV": -1.7}, "Pu 6d": {"electrons_per_atom": 1.6, "centre_eV": -3.72, "lower_mark_eV": -5.3, "upper_mark_eV": -2.3}, "Pu 5f": {"electrons_per_atom": 4.7, "centre_eV": -2.17, "lower_mark_eV": -3.5, "upper_mark_eV": -0.9}, "O 2p": {"electrons_per_atom": 4.7, "centre_eV": -2.44, "lower_mark_eV": -4.4, "upper_mark_eV": -0.7}}, "shares_within_0.3_eV_of_the_valence_band_top_percent": {"O 2p": 76, "Fe 3d": 14, "Pu 5f": 5, "Ba 5d": 1, "the rest": 4}, "shares_within_0.3_eV_of_the_conduction_band_bottom_percent": {"Pu 5f": 75, "O 2p": 18, "Fe 3d": 4, "Ba 5d": 1, "the rest": 3}, "shares_of_the_highest_filled_state_percent": {"O 2p": 78, "Fe 3d": 14, "Pu 5f": 3, "the rest": 5}, "shares_of_the_lowest_empty_state_percent": {"Pu 5f": 78, "O 2p": 16, "Ba 5d": 1, "the rest": 5}, "other_spins_edge_below_the_valence_band_top_eV": 0.33, "other_spins_edge_above_the_conduction_band_bottom_eV": 0.2, "top_and_bottom_have_opposite_spins": false}, "structure": {"cell": {"a": 5.362, "c": 11.554}, "sites": [["Ba", "2b", 0, 0, 0], ["Fe", "2c", "1/3", "2/3", 0.25], ["Pu", "2d", "2/3", "1/3", 0.25], ["O", "12i", 0.0042, 0.3772, 0.6543]], "relaxed_in": "r²SCAN+U (U = 2.5 eV on Fe and 1 eV on Pu)", "starting_structure": "a calculated one from the Alexandria database"}, "ground_state": {"method": "r²SCAN+U", "program": "dft", "energy_above_hull_meV_per_atom": 109, "magnetic_order": "ferromagnetic", "kind_of_order_is_decided_in_this_method": false}, "notes_on_the_results": {"notes": ["The highest energy at which Ba 5p holds most of the states is −10.29 eV, and the next band begins 3.75 eV above that.", "The remaining notes are on the crystal's structure and ground state.", "The ground state's moments on plutonium are the spins alone, without the orbital moments that spin–orbit coupling brings. The real moments on plutonium, and their order, may be quite different, or they may vanish.", "The magnetic order is undecided, since the lowest states are too close to rank with confidence.", "The gap depends on the order: in r²SCAN+U and on the same k-points, another state, with opposed spins and no net moment, has a gap that is 0.13 eV wider.", "The electrons with a U may settle in several states, and this is the lowest that a search found in this cell."]}, "run_times": {"this_property": ["r²SCAN+U single point with density of states, 2 runs (18 atoms, 108 k-points, 720-point k-mesh for the density of states, spin-polarised): 55 to 59 s each on 16 vCPUs (Intel Xeon).", "Of these, the runs added for the analysis of the shells (methods run: r²SCAN+U) used 15 vCPU-minutes.", "Of these, the runs added for the analysis of the band edges (methods run: r²SCAN+U) used 16 vCPU-minutes.", "A calculation may also rest on runs that weren't added for it."]}}